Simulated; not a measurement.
{"formula": "SrYB12", "space_group": "Fm-3m", "property": "orbital make-up of the electronic states", "method": {"name": "r²SCAN, with Löwdin's projections of the states", "program": "our DFT code", "known_error": "In our tests on 61 crystals, our DFT code and VASP agreed within 0.05 eV on a centre and 1 point on a share nine times in ten, but another choice of orbitals often changes a share by 10 to 60% of itself, and typically moves a centre by 0.1 eV, or by 0.3 for an early metal's d and 0.7 for a metal's p."}, "notes": ["Our DFT code projects the states on free atoms' orbitals, made orthogonal by Löwdin's method, and our own script averages over energy, so counts and shares are approximate.", "A shell's centre is the mean energy of the middle 80% of its filled states, over all its element's atoms, and its marks are the means around their 10% and 90% points. Its count includes its share of the bonds, so a formally empty shell has one too.", "Energies are from the Fermi level, and states are counted down to −17 eV. A shell may have gaps between its marks, so its centre is a mean and needn't be a level. Weight in a distant band can pull a mark far out, and the centre too.", "Densities of states are of both spins, and are converged to about 5%, except beside narrow peaks and in dips. Those at the Fermi level are averaged over about 0.1 eV, so beside a steep edge they take in its tail.", "The rest of the states lies in shells that aren't named, such as most elements' outer s, or in no orbital, as between the atoms. Most metals' empty p shells aren't projected on, so their neighbours' counts and shares take in part of that weight.", "The empty d shell of Sr is projected on for the shares, and not for the counts.", "The d shells of Sr and Y are wide enough to take in part of the neighbours' states, so their weight in the filled states and at the Fermi level can be too high."], "structure": {"cell": {"a": 8.266}, "sites": [["Sr", "4a", 0, 0, 0], ["Y", "4b", 0.5, 0.5, 0.5], ["B", "48g", 0.1003, 0.25, 0.25]], "relaxed_in": "r²SCAN", "starting_structure": "a calculated one from the Alexandria database"}, "values": {"filled_shells": {"Y 4d": {"electrons_per_atom": 1.6, "centre_eV": -4.28, "lower_mark_eV": -9.6, "upper_mark_eV": -0.4}, "B 2p": {"electrons_per_atom": 2.5, "centre_eV": -5.64, "lower_mark_eV": -11.8, "upper_mark_eV": -2.5}}, "states_at_the_fermi_level_per_eV_per_atom": 0.067, "mean_states_per_eV_per_atom_in_ranges_from_the_fermi_level": {"−1.5 to 0 eV": 0.052, "−0.3 to 0 eV": 0.071, "0 to 0.3 eV": 0.07, "0 to 1.5 eV": 0.12}, "shares_at_the_fermi_level_percent": {"B 2p": 48, "Y 4d": 40, "Sr 4d": 9, "the rest": 3}, "states_at_the_fermi_level_per_eV_per_atom_of_its_element": {"Sr 4d": 0.083, "Y 4d": 0.38, "B 2p": 0.037}}, "ground_state": {"method": "r²SCAN", "program": "our DFT code", "energy_above_hull_meV_per_atom": 2, "magnetic_order": "none"}, "notes_on_the_results": {"notes": ["Within 1.5 eV of the Fermi level the density of states, per eV and atom and averaged over about 0.1 eV, is highest (0.17) at +1.45 eV. Within 1.5 eV of the Fermi level it is lowest (0.036) at −1.00 eV."]}, "run_times": {"this_property": ["Our DFT code, r²SCAN single point with density of states, 2 runs (14 atoms, 8×8×8 k-mesh, 14×14×14 k-mesh for the density of states): 6 to 7 s each on 16 vCPUs (AMD EPYC).", "Of these, the runs added for the analysis of the shells (methods run: r²SCAN) used 96 vCPU-seconds.", "Of these, the runs added for the analysis of the Fermi level (methods run: r²SCAN) used 1.9 vCPU-minutes.", "A calculation may also rest on runs that weren't added for it."]}}